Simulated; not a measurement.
{"material": "KSbO₃/SrHf₀.₂₅Sn₀.₇₅O₃ on KSbO₃(001)", "family": "junctions of perovskite oxides", "design": {"substrate": "KSbO3", "face": "001", "first": "KSbO3", "second": "SrHf0.25Sn0.75O3"}, "method": "PAW at 520 eV. Each layer is relaxed in r²SCAN as a strained bulk crystal. Its band edges are those of a dielectric-dependent hybrid, which is PBE0 with its share of exact exchange set once to the inverse of the layer's electronic permittivity in r²SCAN. r²SCAN adds the shifts from a finer k-mesh and from spin–orbit coupling. The potentials at the atoms of an r²SCAN superlattice line up the two layers, whose middles are held while the interfaces relax, and the barriers are the mean of its two interfaces'.", "check_against_measurements": {"summary": "The barrier for holes was compared with five measured junctions (Schafranek et al., 2011; Treske et al., 2015; Baniecki et al., 2017; Kim et al., 2019; Hoffmann et al., 2026), which are too few for a verdict. Two of the five are photoemission values that their authors think 0.3 and 0.4 eV too small, and two more junctions were left out since laboratories disagree. Its mean error was 0.58 eV in a value, more than the measured values' mean size of 0.34 eV, and 0.43 eV in a change between two junctions, which beats predicting no change (0.73 eV) only through one of the five. Two barriers calculated as 1.1 eV were measured as 0.16 and 0.30 eV, and one calculated as −0.54 eV as 0.15 eV. HSE06, which hadn't been chosen beforehand, did better on the same five, with 0.37 eV in a value and 0.16 eV in a change. The barrier for electrons did worse than predicting no change, with a mean error of 1.2 eV on six junctions, whose values were derived from valence offsets and gaps, or from tunnelling fits that their authors call underestimates (Kim et al., 2017 and 2019; Cho et al., 2021). Alloys and the gaps are unchecked.", "properties": {"barrier for holes": {"bar": "missed, with too few cases, an error in a change of 0.43 eV, against a bar of 0.35 and 0.73 for predicting no change, and an error in a value of 0.58 eV, against a bar of 0.17", "least_change_taken_as_resolved": "0.75 eV"}}, "failed": {"barrier for electrons": "an error in a change of 0.83 eV, against a bar of 0.13 and 0.27 for predicting no change"}}, "no_result": "A layer has next to no gap in r²SCAN, so it has no permittivity to set the hybrid by.", "run_times": ["r²SCAN relaxation of a strained layer in the DFT code, 4 runs (20 atoms): 31 to 120 s each on 16 vCPUs (AMD EPYC, Intel Xeon).", "r²SCAN bands and permittivity of a strained layer in the DFT code, with no result: 6 s on 16 vCPUs (AMD EPYC).", "r²SCAN bands and permittivity of a strained layer in the DFT code (20 atoms): 235 s on 16 vCPUs (Intel Xeon).", "r²SCAN relaxation of the superlattice (120 atoms): 269 s on 16 vCPUs (AMD EPYC)."]}